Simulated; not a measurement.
{"formula": "WNi12In3", "space_group": "P4/mmm", "property": "relaxed structure and formation energy", "method": {"name": "r²SCAN", "program": "dft", "known_error": "On magnetic metals in our tests, it missed measured formation enthalpies by 0.08 eV per atom and volumes by 2% on average. Its competing phases and elements may have used any of our builds. Put on one zero, their energies agreed within 0.13 meV per atom in nine of ten, but about one magnetic run in fifty ended in another state."}, "notes": ["A learned potential took the relaxation's first steps, and DFT finished it. No distortion of lower symmetry was looked for, except any that an order of spins or orbitals brings, so the crystal may be unstable against one.", "The values with spin–orbit coupling rest on a further run, with no atom moved and the spins started along c. All the others leave it out.", "The hull is built from a list of measured and predicted phases of these elements, in the same method. Most of those were relaxed by a learned potential and then loosely by DFT, which in a few left the potential's cell as it was.", "In our tests the cohesive energies of 22 transition metals missed by 0.4 eV per atom on average, and a compound carries its elements' errors in proportion.", "The states at the Fermi level are averaged over about 0.1 eV.", "A label such as Ni1 counts that element's sites, in the structure's order.", "The formation energy is relative to bcc W, ferromagnetic fcc Ni and tetragonal In.", "Our list of phases has no other structure of this formula, so none was compared."], "caution": "Some of these results are doubtful; see the notes after them.", "structure": {"cell": {"a": 3.669, "c": 14.672}, "sites": [["W", "1a", 0, 0, 0], ["Ni", "1c", 0.5, 0.5, 0], ["Ni", "1d", 0.5, 0.5, 0.5], ["Ni", "2h", 0.5, 0.5, 0.2441], ["Ni", "4i", 0, 0.5, 0.1153], ["Ni", "4i", 0, 0.5, 0.3736], ["In", "1b", 0, 0, 0.5], ["In", "2g", 0, 0, 0.2481]], "relaxed_in": "r²SCAN", "before_relaxation": {"source": "a guess, made by putting other elements into a known structure and scaling its cell", "space_group": "P4/mmm", "cell": {"a": 3.673, "c": 14.587}, "sites": [["W", "1a", 0, 0, 0], ["Ni", "1c", 0.5, 0.5, 0], ["Ni", "1d", 0.5, 0.5, 0.5], ["Ni", "2h", 0.5, 0.5, 0.2499], ["Ni", "4i", 0, 0.5, 0.1243], ["Ni", "4i", 0, 0.5, 0.376], ["In", "1b", 0, 0, 0.5], ["In", "2g", 0, 0, 0.2557]]}}, "values": {"formation_energy_eV_per_atom": -0.064, "energy_above_hull_meV_per_atom": 38, "cohesive_energy_eV_per_atom": 4.5, "band_gap_eV": 0.0, "states_at_fermi_level_per_eV_per_atom": 0.41, "unenhanced_sommerfeld_coefficient_mJ_per_K2_per_mol_of_atoms": 0.98, "density_g_per_cm3": 10.37, "volume_Å3_per_atom": 12.34, "magnetic_order": "ferromagnetic", "kind_of_order_is_decided_in_this_method": false, "net_moment_μB_per_formula_unit": 1.13, "formation_energy_with_spin_orbit_eV_per_atom": -0.065, "band_gap_with_spin_orbit_eV": 0.0, "states_at_fermi_level_with_spin_orbit_per_eV_per_atom": 0.42, "dimensions_of_bonding": 3, "is_polar": false, "nearest_neighbours_Å": {"Ni–Ni": 2.5, "W–Ni": 2.5, "Ni–In": 2.59}, "neighbours": {"W": "12 Ni (8 at 2.50 and 4 at 2.59 Å) [cuboctahedron]", "Ni1": "8 Ni at 2.50 Å and 4 W at 2.59 Å [cuboctahedron]", "Ni2 and Ni3": "4 In at 2.59 Å and 8 Ni at 2.61 to 2.64 Å [cuboctahedron]", "Ni4": "2 W at 2.50 Å, 8 Ni (2 at 2.50, 4 at 2.59 and 2 at 2.63 Å) and 2 In at 2.68 Å [cuboctahedron]", "Ni5": "8 Ni (4 at 2.59, 2 at 2.61 and 2 at 2.64 Å) and 4 In (2 at 2.60 and 2 at 2.61 Å) [cuboctahedron]", "In1 and In2": "12 Ni at 2.59 to 2.68 Å [cuboctahedron]"}, "shortest_distances_of_other_pairs_Å": {"W–In": 3.64, "W–W": 3.67, "In–In": 3.67}, "lowest_mixture_of_other_formulas": [{"formula": "NiIn", "space_group": "P6/mmm", "share_of_atoms": 0.375, "formation_energy_eV_per_atom": -0.222, "structure_is_from": "the Materials Project"}, {"formula": "WNi4", "space_group": "I4/m", "share_of_atoms": 0.312, "formation_energy_eV_per_atom": -0.061, "structure_is_from": "the Materials Project"}, {"formula": "Ni", "share_of_atoms": 0.312}], "energy_above_that_mixture_meV_per_atom": 38}, "notes_on_the_results": {"notes": ["The magnetic order is undecided, since the lowest states are too close to rank with confidence. DFT often gives a metal weak moments that the real one lacks, so this one's may not be real."]}, "run_times": {"relaxation_and_ground_state": ["The learned potential PET-OMat, first guess at the structure, which DFT may not use (16 atoms): 11 s on 4 vCPUs (AMD EPYC).", "r²SCAN single point, 7 runs (16 atoms): from 18 s (196 k-points, light settings) to 66 s (196 k-points, spin-polarised, light settings) on 4 vCPUs (Intel Xeon), summing to 4.8 min.", "r²SCAN single point, 9 runs (spin-polarised): from 15 s (16 atoms, 196 k-points, light settings) to 4.0 min (32 atoms, 648 k-points) on 16 vCPUs (Intel Xeon), summing to 9.0 min.", "r²SCAN relaxation (16 atoms, 196 k-points, spin-polarised, 5 steps): 29 s on 16 vCPUs (Intel Xeon).", "r²SCAN single point, 5 runs (32 atoms, spin-polarised, light settings): from 4.3 min to 11 min (both of those: 100 k-points) on 16 vCPUs (Intel Xeon), summing to 35 min.", "r²SCAN single point with band energies (16 atoms, 1,296 k-points, bands at 123 k-points, spin-polarised): 71 s on 16 vCPUs (Intel Xeon).", "r²SCAN single point with density of states (16 atoms, 98 k-points, 784-point k-mesh for the density of states, spin-polarised): 35 s on 16 vCPUs (Intel Xeon).", "r²SCAN+SOC single point with density of states (16 atoms, 98 k-points, 784-point k-mesh for the density of states): 1.7 min on 16 vCPUs (Intel Xeon).", "Together these used 13 vCPU-hours."]}}